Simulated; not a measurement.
{"series": "H, at the dangling bond that H124 leaves in a stack of SiO₂ on Si(110), and in stacks of the same bonding, by the channel's share of Ge", "what_changes": "the channel's share of Ge", "about": "These values are gathered from the members' own records, and the series may have further members that aren't given here. A pair of members is compared in the methods that have both. The methods disagree on it if two put it in opposite orders, each by more than any stated margin, and it's otherwise too close to tell if one is within that margin. Signs are counted likewise. A percentage is null where the mean size is within the margin. Agreement between methods doesn't show that they're right.", "quantities": [{"quantity": "the binding energy against the free atoms or radicals, in eV, with the Fermi level at mid-gap in the material that each member names", "methods_and_checks": [{"for": ["0%: a dangling bond on Si, backed by three Si (a centre of the Pb family), with Si"], "about": "Plane-wave PAW DFT, with waves that fade out about a cutoff of 510 eV and end at 561, the one k-point (¼, ¼, ¼) and 0.01 eV of Gaussian smearing. The meta-GGA r²SCAN and the screened hybrid HSE06 each relaxed all the atoms, at a fixed lattice. The learned potential PET-MAD proposed the forms. Each defect is in its lowest held charge, and a group such as OH is whole unless a note says otherwise. A layer's band edges are calculated apart, in the same functional on a k-mesh, and lined up by the potential at its inner atoms. They are the bulk material's, and lack a thin layer's confinement, though a monolayer's are those of the lone sheet. A crystal's have r²SCAN's shift from spin–orbit coupling, which nothing else has, and a glass's lie in the tails of its bands. Against 10 measured activation energies of H₂'s reaction with dangling bonds and of the H's loss, with zero-point terms, HSE06 was 0.35 eV off on average (16% of their size). That missed our marks, but beat predicting no change between like cases. The others' mean misses were: HISS 0.36 eV (17%), r²SCAN 0.39 eV (18%). At the Si and Ge of a channel, its barriers counted from H₂ in the gas were on average 0.33 eV too low (21%), and its energies to free an H atom 0.48 eV too high (18%). Some of the measured barriers count from H₂ dissolved in the oxide, which could move that first error by 0.1 eV (6%) either way. Those are all in Si, SiGe, SiC or SiO₂, and no other material's, passivant's or step's energy was checked. r²SCAN's anharmonic X–H stretches were on average 2.6% from 12 measured ones, some of them on free surfaces. That failed our check, as it did no better between like cases than predicting no change. Against 10 measured levels of dangling bonds at Si and SiC under SiO₂, HSE06 was 0.58 eV off on average (28% of the gap). That failed our check, as it did no better between like cases than predicting no change. On Si its +1/0 levels were on average 0.31 eV too low (28%), and its 0/−1 levels 0.13 eV too high (12%). On SiC those of a C adatom over a second-layer C, which may not be the measured centre, were 2.01 eV too high (62%). Against 46 measured levels of main-group defects in bulk crystals, placed in the middle of such stacks' channels, HSE06 gave a value for 43, and was 0.13 eV off on average (7% of the gap). That missed our marks, but beat predicting no change between like cases. Against 24 measured levels of transition metals placed likewise, HSE06 was 0.18 eV off on average (13% of the gap). That passed our check. Against 9 measured levels in insulators, which are less surely assigned, HSE06 gave a value for 7, and was 0.54 eV off on average (8% of the insulator's calculated gap), mostly too low. That missed our marks, but beat predicting no change between like cases. Against 36 measured valence offsets at insulators, HSE06 was 0.73 eV off on average (36% of their size), mostly too low. That missed our marks, but beat predicting no change between like cases. HSE06's isotropic hyperfine couplings were a median of 22% from 9 measured ones. That missed our marks, but beat predicting no change between like cases. For SiO₂ on Si(110), the HSE06 barrier for holes from Si into amorphous SiO₂, as a mean over its interfaces, is 0.91 eV (20%) under the median of 4 laboratories' measurements. For SiO₂ on Si(110), the HSE06 barrier for electrons from the valence edge of Si into amorphous SiO₂, as a mean over its interfaces, is 0.33 eV (8%) under the median of 2 laboratories' measurements."}, {"for": ["25%: a dangling bond on Si, backed by three Si (a centre of the Pb family), with Si₀.₇₅Ge₀.₂₅"], "about": "Plane-wave PAW DFT, with waves that fade out about a cutoff of 510 eV and end at 561, the one k-point (¼, ¼, ¼) and 0.01 eV of Gaussian smearing. The meta-GGA r²SCAN and the screened hybrid HSE06 each relaxed all the atoms, at a fixed lattice. The learned potential PET-MAD proposed the forms. Each defect is in its lowest held charge, and a group such as OH is whole unless a note says otherwise. A layer's band edges are calculated apart, in the same functional on a k-mesh, and lined up by the potential at its inner atoms. They are the bulk material's, and lack a thin layer's confinement, though a monolayer's are those of the lone sheet. A crystal's have r²SCAN's shift from spin–orbit coupling, which nothing else has, and a glass's lie in the tails of its bands. Against 10 measured activation energies of H₂'s reaction with dangling bonds and of the H's loss, with zero-point terms, HSE06 was 0.35 eV off on average (16% of their size). That missed our marks, but beat predicting no change between like cases. The others' mean misses were: HISS 0.36 eV (17%), r²SCAN 0.39 eV (18%). At the Si and Ge of a channel, its barriers counted from H₂ in the gas were on average 0.33 eV too low (21%), and its energies to free an H atom 0.48 eV too high (18%). Some of the measured barriers count from H₂ dissolved in the oxide, which could move that first error by 0.1 eV (6%) either way. Those are all in Si, SiGe, SiC or SiO₂, and no other material's, passivant's or step's energy was checked. r²SCAN's anharmonic X–H stretches were on average 2.6% from 12 measured ones, some of them on free surfaces. That failed our check, as it did no better between like cases than predicting no change. Against 10 measured levels of dangling bonds at Si and SiC under SiO₂, HSE06 was 0.58 eV off on average (28% of the gap). That failed our check, as it did no better between like cases than predicting no change. On Si its +1/0 levels were on average 0.31 eV too low (28%), and its 0/−1 levels 0.13 eV too high (12%). On SiC those of a C adatom over a second-layer C, which may not be the measured centre, were 2.01 eV too high (62%). Against 46 measured levels of main-group defects in bulk crystals, placed in the middle of such stacks' channels, HSE06 gave a value for 43, and was 0.13 eV off on average (7% of the gap). That missed our marks, but beat predicting no change between like cases. Against 24 measured levels of transition metals placed likewise, HSE06 was 0.18 eV off on average (13% of the gap). That passed our check. Against 9 measured levels in insulators, which are less surely assigned, HSE06 gave a value for 7, and was 0.54 eV off on average (8% of the insulator's calculated gap), mostly too low. That missed our marks, but beat predicting no change between like cases. Against 36 measured valence offsets at insulators, HSE06 was 0.73 eV off on average (36% of their size), mostly too low. That missed our marks, but beat predicting no change between like cases. HSE06's isotropic hyperfine couplings were a median of 22% from 9 measured ones. That missed our marks, but beat predicting no change between like cases."}], "members": [{"member": "0%: a dangling bond on Si, backed by three Si (a centre of the Pb family), with Si", "HSE06": 3.36, "HISS": 3.42, "r²SCAN": 3.37}, {"member": "25%: a dangling bond on Si, backed by three Si (a centre of the Pb family), with Si₀.₇₅Ge₀.₂₅", "HSE06": 3.35, "HISS": 3.42, "r²SCAN": 3.37}], "agreement": {"margin": 0.05, "all methods": {"on_each_member's_sign": {"agree": 2, "disagree": 0}, "on_each_pair's_order": {"agree": 0, "disagree": 0, "too_close_to_tell": 1}}, "HISS against HSE06": {"on_each_member's_sign": {"agree": 2, "disagree": 0}, "on_each_pair's_order": {"agree": 0, "disagree": 0, "too_close_to_tell": 1}, "mean_difference": 0.065, "mean_absolute_difference_as_percent_of_the_mean_size": 1.9, "mean_absolute_difference_in_changes_between_members_as_percent_of_their_mean_size": null}, "r²SCAN against HSE06": {"on_each_member's_sign": {"agree": 2, "disagree": 0}, "on_each_pair's_order": {"agree": 0, "disagree": 0, "too_close_to_tell": 1}, "mean_difference": 0.015, "mean_absolute_difference_as_percent_of_the_mean_size": 0.4, "mean_absolute_difference_in_changes_between_members_as_percent_of_their_mean_size": null}}}, {"quantity": "the energy that passivation takes up, in eV, with atoms exchanged with their elements and the Fermi level at mid-gap in the material that each member names", "methods_and_checks": [{"for": ["0%: a dangling bond on Si, backed by three Si (a centre of the Pb family), with Si"], "about": "Plane-wave PAW DFT, with waves that fade out about a cutoff of 510 eV and end at 561, the one k-point (¼, ¼, ¼) and 0.01 eV of Gaussian smearing. The meta-GGA r²SCAN and the screened hybrid HSE06 each relaxed all the atoms, at a fixed lattice. The learned potential PET-MAD proposed the forms. Each defect is in its lowest held charge, and a group such as OH is whole unless a note says otherwise. A layer's band edges are calculated apart, in the same functional on a k-mesh, and lined up by the potential at its inner atoms. They are the bulk material's, and lack a thin layer's confinement, though a monolayer's are those of the lone sheet. A crystal's have r²SCAN's shift from spin–orbit coupling, which nothing else has, and a glass's lie in the tails of its bands. Against 10 measured activation energies of H₂'s reaction with dangling bonds and of the H's loss, with zero-point terms, HSE06 was 0.35 eV off on average (16% of their size). That missed our marks, but beat predicting no change between like cases. The others' mean misses were: HISS 0.36 eV (17%), r²SCAN 0.39 eV (18%). At the Si and Ge of a channel, its barriers counted from H₂ in the gas were on average 0.33 eV too low (21%), and its energies to free an H atom 0.48 eV too high (18%). Some of the measured barriers count from H₂ dissolved in the oxide, which could move that first error by 0.1 eV (6%) either way. Those are all in Si, SiGe, SiC or SiO₂, and no other material's, passivant's or step's energy was checked. r²SCAN's anharmonic X–H stretches were on average 2.6% from 12 measured ones, some of them on free surfaces. That failed our check, as it did no better between like cases than predicting no change. Against 10 measured levels of dangling bonds at Si and SiC under SiO₂, HSE06 was 0.58 eV off on average (28% of the gap). That failed our check, as it did no better between like cases than predicting no change. On Si its +1/0 levels were on average 0.31 eV too low (28%), and its 0/−1 levels 0.13 eV too high (12%). On SiC those of a C adatom over a second-layer C, which may not be the measured centre, were 2.01 eV too high (62%). Against 46 measured levels of main-group defects in bulk crystals, placed in the middle of such stacks' channels, HSE06 gave a value for 43, and was 0.13 eV off on average (7% of the gap). That missed our marks, but beat predicting no change between like cases. Against 24 measured levels of transition metals placed likewise, HSE06 was 0.18 eV off on average (13% of the gap). That passed our check. Against 9 measured levels in insulators, which are less surely assigned, HSE06 gave a value for 7, and was 0.54 eV off on average (8% of the insulator's calculated gap), mostly too low. That missed our marks, but beat predicting no change between like cases. Against 36 measured valence offsets at insulators, HSE06 was 0.73 eV off on average (36% of their size), mostly too low. That missed our marks, but beat predicting no change between like cases. HSE06's isotropic hyperfine couplings were a median of 22% from 9 measured ones. That missed our marks, but beat predicting no change between like cases. For SiO₂ on Si(110), the HSE06 barrier for holes from Si into amorphous SiO₂, as a mean over its interfaces, is 0.91 eV (20%) under the median of 4 laboratories' measurements. For SiO₂ on Si(110), the HSE06 barrier for electrons from the valence edge of Si into amorphous SiO₂, as a mean over its interfaces, is 0.33 eV (8%) under the median of 2 laboratories' measurements."}, {"for": ["25%: a dangling bond on Si, backed by three Si (a centre of the Pb family), with Si₀.₇₅Ge₀.₂₅"], "about": "Plane-wave PAW DFT, with waves that fade out about a cutoff of 510 eV and end at 561, the one k-point (¼, ¼, ¼) and 0.01 eV of Gaussian smearing. The meta-GGA r²SCAN and the screened hybrid HSE06 each relaxed all the atoms, at a fixed lattice. The learned potential PET-MAD proposed the forms. Each defect is in its lowest held charge, and a group such as OH is whole unless a note says otherwise. A layer's band edges are calculated apart, in the same functional on a k-mesh, and lined up by the potential at its inner atoms. They are the bulk material's, and lack a thin layer's confinement, though a monolayer's are those of the lone sheet. A crystal's have r²SCAN's shift from spin–orbit coupling, which nothing else has, and a glass's lie in the tails of its bands. Against 10 measured activation energies of H₂'s reaction with dangling bonds and of the H's loss, with zero-point terms, HSE06 was 0.35 eV off on average (16% of their size). That missed our marks, but beat predicting no change between like cases. The others' mean misses were: HISS 0.36 eV (17%), r²SCAN 0.39 eV (18%). At the Si and Ge of a channel, its barriers counted from H₂ in the gas were on average 0.33 eV too low (21%), and its energies to free an H atom 0.48 eV too high (18%). Some of the measured barriers count from H₂ dissolved in the oxide, which could move that first error by 0.1 eV (6%) either way. Those are all in Si, SiGe, SiC or SiO₂, and no other material's, passivant's or step's energy was checked. r²SCAN's anharmonic X–H stretches were on average 2.6% from 12 measured ones, some of them on free surfaces. That failed our check, as it did no better between like cases than predicting no change. Against 10 measured levels of dangling bonds at Si and SiC under SiO₂, HSE06 was 0.58 eV off on average (28% of the gap). That failed our check, as it did no better between like cases than predicting no change. On Si its +1/0 levels were on average 0.31 eV too low (28%), and its 0/−1 levels 0.13 eV too high (12%). On SiC those of a C adatom over a second-layer C, which may not be the measured centre, were 2.01 eV too high (62%). Against 46 measured levels of main-group defects in bulk crystals, placed in the middle of such stacks' channels, HSE06 gave a value for 43, and was 0.13 eV off on average (7% of the gap). That missed our marks, but beat predicting no change between like cases. Against 24 measured levels of transition metals placed likewise, HSE06 was 0.18 eV off on average (13% of the gap). That passed our check. Against 9 measured levels in insulators, which are less surely assigned, HSE06 gave a value for 7, and was 0.54 eV off on average (8% of the insulator's calculated gap), mostly too low. That missed our marks, but beat predicting no change between like cases. Against 36 measured valence offsets at insulators, HSE06 was 0.73 eV off on average (36% of their size), mostly too low. That missed our marks, but beat predicting no change between like cases. HSE06's isotropic hyperfine couplings were a median of 22% from 9 measured ones. That missed our marks, but beat predicting no change between like cases."}], "members": [{"member": "0%: a dangling bond on Si, backed by three Si (a centre of the Pb family), with Si", "HSE06": -1.09, "HISS": -1.16, "r²SCAN": -1.04}, {"member": "25%: a dangling bond on Si, backed by three Si (a centre of the Pb family), with Si₀.₇₅Ge₀.₂₅", "HSE06": -1.08, "HISS": -1.16, "r²SCAN": -1.03}], "agreement": {"margin": 0.05, "all methods": {"on_each_member's_sign": {"agree": 2, "disagree": 0}, "on_each_pair's_order": {"agree": 0, "disagree": 0, "too_close_to_tell": 1}}, "HISS against HSE06": {"on_each_member's_sign": {"agree": 2, "disagree": 0}, "on_each_pair's_order": {"agree": 0, "disagree": 0, "too_close_to_tell": 1}, "mean_difference": -0.075, "mean_absolute_difference_as_percent_of_the_mean_size": 6.9, "mean_absolute_difference_in_changes_between_members_as_percent_of_their_mean_size": null}, "r²SCAN against HSE06": {"on_each_member's_sign": {"agree": 2, "disagree": 0}, "on_each_pair's_order": {"agree": 0, "disagree": 0, "too_close_to_tell": 1}, "mean_difference": 0.05, "mean_absolute_difference_as_percent_of_the_mean_size": 4.6, "mean_absolute_difference_in_changes_between_members_as_percent_of_their_mean_size": null}}}]}